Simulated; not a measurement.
{"formula": "Ca3Pt2Ge2", "space_group": "Pbcm", "property": "relaxed structure and formation energy", "method": {"name": "r²SCAN", "program": "our DFT code", "known_error": "On alloys and other crystals with few anions or none in our tests, it missed measured formation enthalpies by 0.05 eV per atom and volumes by 1.5% on average. Its competing phases and elements may have used any of our builds. Put on one zero, their energies agreed within 0.13 meV per atom in nine of ten, but about one magnetic run in fifty ended in another state."}, "notes": ["A learned potential took the relaxation's first steps, and DFT finished it. No distortion of lower symmetry was looked for, except any that an order of spins or orbitals brings, so the crystal may be unstable against one.", "The values with spin–orbit coupling rest on a further run, with no atom moved. All the others leave it out. In our tests on six compounds, our DFT code and VASP differed by 0.01 eV per atom on average in the coupling's effect on the formation energy.", "The hull is built from a list of measured and predicted phases of these elements, in the same method. Most of those were relaxed by a learned potential and then loosely by DFT, which in a few left the potential's cell as it was.", "In our tests the cohesive energies of 22 transition metals missed by 0.4 eV per atom on average, and a compound carries its elements' errors in proportion.", "The states at the Fermi level are averaged over about 0.1 eV.", "A label such as Ca1 counts that element's sites, in the structure's order.", "The formation energy is relative to fcc Ca, fcc Pt and diamond Ge.", "Our list of phases has no other structure of this formula, so none was compared."], "structure": {"cell": {"a": 5.619, "b": 8.152, "c": 13.397}, "sites": [["Ca", "4d", 0.1407, 0.2466, 0.25], ["Ca", "8e", 0.3646, 0.6144, 0.6038], ["Pt", "8e", 0.1261, 0.5309, 0.0896], ["Ge", "4c", 0.124, 0.25, 0], ["Ge", "4d", 0.3495, 0.5943, 0.25]], "relaxed_in": "r²SCAN", "before_relaxation": {"source": "a calculated one from the Alexandria database", "space_group": "Pbcm", "cell": {"a": 5.679, "b": 8.211, "c": 13.45}, "sites": [["Ca", "4d", 0.1388, 0.2466, 0.25], ["Ca", "8e", 0.3631, 0.6132, 0.6038], ["Pt", "8e", 0.1288, 0.5316, 0.0901], ["Ge", "4c", 0.1245, 0.25, 0], ["Ge", "4d", 0.3531, 0.5952, 0.25]]}}, "values": {"formation_energy_eV_per_atom": -0.984, "energy_above_hull_meV_per_atom": 0, "cohesive_energy_eV_per_atom": 4.61, "band_gap_eV": 0.0, "states_at_fermi_level_per_eV_per_atom": 0.36, "unenhanced_sommerfeld_coefficient_mJ_per_K2_per_mol_of_atoms": 0.86, "density_g_per_cm3": 7.1, "volume_Å3_per_atom": 21.92, "magnetic_order": "none", "formation_energy_with_spin_orbit_eV_per_atom": -0.966, "band_gap_with_spin_orbit_eV": 0.0, "states_at_fermi_level_with_spin_orbit_per_eV_per_atom": 0.35, "dimensions_of_bonding": 3, "is_polar": false, "nearest_neighbours_Å": {"Pt–Ge": 2.54, "Ca–Pt": 3.0, "Ca–Ge": 3.02}, "neighbours": {"Ca1": "5 Ge at 3.02 to 3.35 Å, 4 Pt (2 at 3.15 and 2 at 3.16 Å) and 6 Ca (2 at 3.58, 2 at 3.63 and 2 at 3.75 Å)", "Ca2": "4 Pt at 3.00 to 3.19 Å, 5 Ge at 3.05 to 3.55 Å and 5 Ca at 3.55 to 3.75 Å", "Pt": "3 Ge (1 at 2.54, 1 at 2.57 and 1 at 2.59 Å), 1 Pt at 2.83 Å and 6 Ca at 3.00 to 3.19 Å", "Ge1": "4 Pt (2 at 2.57 and 2 at 2.59 Å) and 8 Ca at 3.27 to 3.55 Å [distorted icosahedron]", "Ge2": "2 Pt at 2.54 Å (115° apart) and 7 Ca at 3.02 to 3.12 Å"}, "lowest_mixture_of_other_formulas": [{"formula": "Ca4Pt4Ge3", "space_group": "C2/c", "share_of_atoms": 0.786, "formation_energy_eV_per_atom": -1.022, "structure_is_by_analogy": true}, {"formula": "Ca2Ge", "space_group": "Pnma", "share_of_atoms": 0.214, "formation_energy_eV_per_atom": -0.723, "structure_is_from": "the Materials Project"}], "energy_above_that_mixture_meV_per_atom": -26}, "notes_on_the_results": {"notes": ["The relaxed crystal is itself among the listed phases, one from Alexandria.", "No lower state came from starting with parallel or opposed spins."]}, "run_times": {"relaxation_and_ground_state": ["The learned potential PET-MAD, first guess at the structure, which DFT may not use (28 atoms): 11 s on 4 vCPUs (AMD EPYC).", "Our DFT code, r²SCAN single point (28 atoms, 16 k-points, spin-polarised): 62 s on 4 vCPUs (Intel Xeon).", "Our DFT code, r²SCAN single point, 10 runs: from 14 s to 87 s (both of those: 28 atoms, 60 k-points, spin-polarised, light settings) on 16 vCPUs, summing to 7.0 min.", "Our DFT code, r²SCAN relaxation (28 atoms, 60 k-points, 5 steps): 45 s on 16 vCPUs (Intel Xeon).", "Our DFT code, r²SCAN single point with band energies (28 atoms, 105 k-points, bands at 102 k-points): 93 s on 16 vCPUs (Intel Xeon).", "Our DFT code, r²SCAN single point with density of states (28 atoms, 40 k-points, 320-point k-mesh for the density of states): 1.7 min on 16 vCPUs (Intel Xeon).", "Our DFT code, r²SCAN+SOC single point with density of states (28 atoms, 40 k-points, 320-point k-mesh for the density of states): 5.7 min on 16 vCPUs (Intel Xeon).", "Together these used 4.5 vCPU-hours."]}}